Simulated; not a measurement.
{"formula": "La4SiO8", "space_group": "Pnma", "property": "point defect", "of": {"defect": "Nd on La's site", "site": ["La", "4c", 0.0095, 0.25, 0.0124]}, "method": {"name": "HSE06 supercell at one k-point, with the atoms held where r²SCAN left them after a search in PBEsol, and corrected for its size, with the 4f electrons of Nd held in the core, as many as Nd³⁺ has", "program": "VASP 6.6.1, with our DFT code for the band gap and the permittivities, and pydefect 0.10.1 for the correction", "known_error": "This sort of defect wasn't checked systematically, but donors' levels deeper than 0.1 eV were 0.3 eV from measured ones on average, and anion vacancies' 0.5 eV; any level at which the 4f shell of Nd gains or loses an electron is missing, and so is any charge that needs one."}, "notes": ["An electron that might trap itself beside it wasn't sought. This Nd has no valence electron left to give once the defect's charge is 0, so at +2 the further holes are on the host's atoms. Only the nearest neighbours are listed, so longer bonds may be left out.", "The remaining notes are on the crystal's structure and ground state.", "The gap in r²SCAN is typically 20 to 30% too narrow, by our tests."], "caution": "Some of these results are doubtful; see the notes after them.", "structure": {"cell": {"a": 18.127, "b": 7.642, "c": 5.795}, "sites": [["La", "4c", 0.0095, 0.25, 0.0124], ["La", "4c", 0.2185, 0.25, 0.0275], ["La", "8d", 0.1053, 0.0085, 0.514], ["Si", "4c", 0.3082, 0.25, 0.4927], ["O", "4c", 0.1166, 0.25, 0.2592], ["O", "4c", 0.1246, 0.25, 0.7688], ["O", "4c", 0.3386, 0.25, 0.7605], ["O", "4c", 0.3764, 0.25, 0.3014], ["O", "8d", 0.0043, 0.5148, 0.26], ["O", "8d", 0.2409, 0.5747, 0.9328]], "relaxed_in": "r²SCAN", "starting_structure": "a guess, made by putting other elements into another crystal's structure, and relaxing or resizing it with learned potentials"}, "values": {"host_band_gap_eV": 5.7, "stable_charges": null, "transition_levels": [{"charges": "+2/0", "above_valence_band_eV": null, "below_conduction_band_eV": null}, {"charges": "0/-1", "above_valence_band_eV": 5.19, "below_conduction_band_eV": 0.51}]}, "ground_state": {"method": "r²SCAN", "program": "our DFT code", "energy_above_hull_meV_per_atom": 0, "magnetic_order": "none"}, "notes_on_the_results": {"notes": ["Charges from +2 to −2 were calculated, in a supercell of 104 atoms whose images lie 9.6 Å apart. There, at one mean-value k-point, away from Γ, VASP relaxed 18 defect structures with PBEsol, and then, with r²SCAN, the best at each charge that the defect held. A relaxation stops, often at its first step in the second functional, once it is predicted to gain under 4 meV more in the first or 8 meV in the second, and that gain is counted. One that runs out of steps may have up to 50 meV left. The size correction (after Kumagai and Oba) uses a static permittivity of 15.2 to 19.7 by axis. Of three sites it is on the one that is lowest at a charge of 0, by 0.04 and 0.11 eV in PBEsol. Its other charges were started only there, and on another site its levels may differ.", "VASP then ran HSE06 on five of the defect's structures and on the perfect cell, with the atoms held. Those are the states that were stable in r²SCAN or might become so, and the hybrid hasn't tested any other charge. The valence-band top is the perfect cell's highest level, moved by r²SCAN's step from its k-point to the true top, and the gap of 5.7 eV is HSE06's by our DFT code.", "The study in r²SCAN has these doubts. A hole traps itself beside it by 0.90 eV, and in the perfect crystal by 0.85 eV, so the defect hardly binds it, and the energy and levels at a charge of +1 aren't counted. Whether a charge more positive than 0 is stable isn't known, since that turns on an energy that this method can't give. The hybrid ran only on its structures, so a level beside a charge of +1 isn't settled here either.", "As the Fermi level rises through the gap, the defect's charge seems to go from +2 to 0, then −1. (+2/0) isn't settled, and came out 0.75 eV above the valence-band top and 4.95 eV below the conduction-band bottom. It takes more than one electron at once (negative U), and there the charge +1 lies 0.10 eV higher. (0/−1) lies 5.19 eV above the valence-band top and 0.51 eV below the conduction-band bottom.", "Counting from the valence-band top, the study from r²SCAN's energies, in the same gap, has (+2/+1) unsettled at 0.32 eV; (+1/0) at 0.90 eV; (0/−1) at 5.06 eV; (−1/−2) at 5.51 eV. That study's energy at a charge of +1 isn't plain r²SCAN's, whose self-interaction tends to spread a carrier. The trapped hole's energy is taken from its orbital, as calculated in the same structure without that carrier. Not all of that study's levels are settled.", "At a charge of 0, it has 7 O at 2.37 to 2.57 Å, where La had 7 O at 2.41 to 2.64 Å. At a charge of −1, with one unpaired electron and 54% of the atoms' spin on three La, it has 7 O at 2.35 to 2.61 Å, where La had 7 O at 2.41 to 2.64 Å. At a charge of +2, it has 7 O at 2.27 to 2.49 Å, where La had 7 O at 2.41 to 2.64 Å, and lies 0.3 Å off the site, and 2 O atoms have moved 0.6 to 0.8 Å off their sites, and two O have formed a bond of 1.52 Å.", "At a charge of +2, HSE06 leaves a force of 0.9 eV/Å, net of any in the perfect cell, on an atom, so that state might gain up to some tenths of an eV by relaxing. With self-interaction taken out, the study in r²SCAN traps a hole 0.90 eV from the valence-band top, at a charge of +1. Methods can differ by half an eV or more on such a carrier, even on one structure.", "The 4f electrons of Nd are held in the core, so any band edge, level or trapping that they would bring is left out. Much of the conduction-band bottom lies on La, whose 4f levels r²SCAN misplaces, so the defect's levels are less sure than usual.", "HSE06 often makes so wide a gap too narrow, by a few tenths of an eV or, in the widest, by over 2 eV, so levels may lie further from one edge or both than is given, and one just inside the true gap may be missed."]}, "run_times": {"this_property": ["Our DFT code, r²SCAN single point (52 atoms, 12 k-points): 14 s on 4 vCPUs (AMD EPYC).", "Our DFT code, HSE06 single point with band energies (52 atoms, 8 k-points, bands at 2 k-points): 5.4 min on 32 vCPUs (AMD EPYC).", "Our DFT code, r²SCAN single point with band energies (52 atoms, 30 k-points, bands at 4 k-points): 11 s on 16 vCPUs (AMD EPYC).", "Our DFT code, r²SCAN DFPT Γ-point phonons, permittivity and Born charges with their ground state (52 atoms, 12 k-points, further k-points of its own for the field's response): 3.9 min on 16 vCPUs (Intel Xeon).", "pydefect, finite-size charge corrections, 27 runs: 2 to 7 s each on 4 vCPUs, summing to 82 s.", "Its runs, timed or not, include those on the perfect crystal, and the semilocal search for the defect's structures."]}}